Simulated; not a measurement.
{"formula": "RbCoCl3", "space_group": "P6_3/mmc", "property": "magnetic ordering temperature, exchange couplings and magnons", "method": {"name": "r²SCAN+U+rVV10 (U = 2.3 eV on Co) fit to collinear orders' energies, with a classical Monte Carlo", "program": "The DFT code and UppASD 6.0.2", "known_error": "On oxides and fluorides with a U it was mostly too low, and came within a quarter of the measured ordering temperature for 7 of 9 in our first test but only 1 of 11 in a second, where it gave 0.1 to 2 times the measured one, and it was far too high for a ferromagnetic iodide."}, "notes": ["These values belong to the calculated collinear order, which may well not be the real one, and another order would have others.", "The couplings are from the energies of collinear orders, with the relaxed crystal held. 10 runs were made, in cells of up to 20 atoms. The k-meshes have 24 to 64 points.", "The Curie–Weiss temperature is much rougher than an ordering temperature, and can have the wrong sign where couplings compete.", "A coupling's neighbours are the number of such pairs that an atom of its first site has, on average.", "With the same couplings, quantum spins S would have mean-field and Curie–Weiss temperatures (S + 1)/S times as large as these classical ones.", "With a U the couplings and magnons may still be too strong. Classical spins order too low, which can hide that in the temperature.", "The remaining notes are on the crystal's structure and ground state.", "In our tests on five chlorides and bromides, the gap in r²SCAN with a U was up to 1.5 eV too narrow.", "r²SCAN+U+rVV10 can choose the wrong magnetic order, or give one to a crystal that really has none."], "caution": "Some of these results are doubtful; see the notes after them.", "structure": {"cell": {"a": 6.951, "c": 5.897}, "sites": [["Rb", "2c", "1/3", "2/3", 0.25], ["Co", "2a", 0, 0, 0], ["Cl", "6h", 0.8378, 0.6756, 0.25]], "relaxed_in": "r²SCAN+U+rVV10 (U = 2.3 eV on Co)", "starting_structure": "a calculated one from the Materials Project"}, "values": {"neel_temperature_K": null, "mean_field_temperature_K": null, "curie_weiss_temperature_K": -49, "model_keeps_the_order": null, "magnon_bandwidth_meV": null, "mean_spins_with_what_they_induce_μB": {"Co": 3.0}, "chief_couplings": [{"pair": "Co–Co", "distance_Å": 2.95, "neighbours": 2, "spins": "opposed", "J_meV": -5.47}, {"pair": "Co–Co", "distance_Å": 6.95, "neighbours": 6, "spins": "67% opposed", "J_meV": -0.31}]}, "measured": ["The measured magnetic order is antiferromagnetic, at 1.5 K, by neutron diffraction, on a powder (Hänni et al., arXiv:2102.01099, 2021).", "The measured Néel temperature is 28 K, by Mössbauer spectroscopy (quoted by Collins and Petrenko, arXiv:cond-mat/9706153, 1997).", "A real order can be non-collinear, or repeat over a longer distance than any of the few arrangements that are calculated."], "ground_state": {"method": "r²SCAN+U+rVV10", "program": "dft", "energy_above_hull_meV_per_atom": 0, "magnetic_order": "antiferromagnetic"}, "notes_on_the_results": {"notes": ["They are fitted to E = −Σ J e·e over pairs of unit vectors, so a positive J favours parallel spins. There are 3 couplings, out to 7.0 Å, which take in those of longer bonds. Of the couplings, 1 is too small to tell from none, and taken as none. The fit misses the energies by 0.24 meV per spin, where those energies span 12 meV per spin. So large a misfit could hide weak couplings that matter, so the results are rough.", "All of one atom's couplings add up to: Co +11.6 meV. In such a sum each counts as positive where it favours this order. In the model, parallel spins lie 12 meV per spin above this order, with the structure held.", "Cooled in UppASD, the model ends in a spiral or canted state, 0.15 meV per spin below this order. That gain is 2.6% of the cooled state's energy. In that state the Co–Co pairs at 6.95 Å that are parallel in this order have a mean cosine of −0.50, and the Co–Co pairs at 6.95 Å that are opposed in this order have a mean cosine of −0.50. The gain is under twice what the fit misses its own energies by, so it doesn't show which state is really lower.", "In a classical Monte Carlo (UppASD) the cooled state orders at 14 K, against 46 K in mean field. Since that state isn't the collinear order that was calculated, neither of its temperatures is given as a value."]}, "run_times": {"this_property": ["r²SCAN+U+rVV10 single point, 10 runs (spin-polarised): from 12 s (10 atoms, 4×4×4 k-mesh) to 44 s (20 atoms, 24 k-points) on 4 vCPUs (AMD EPYC), summing to 5.0 min.", "UppASD, classical Heisenberg Monte Carlo temperature scan with the model's ground state (4 spins and 16 couplings per cell, supercells of some thousands of spins): 22 s on 16 vCPUs (AMD EPYC).", "Together these used 26 vCPU-minutes."]}}